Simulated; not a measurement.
{"formula": "BaPtBiAs", "space_group": "Cmcm", "property": "electric field gradients and quadrupole couplings", "method": {"name": "r²SCAN+rVV10", "program": "dft", "known_error": "In our tests on 74 crystals, 83 quadrupole couplings of various elements lay typically 10% from the measured ones, and within 25% four times in five, though small ones can be far off."}, "notes": ["The gradients are for atoms at rest. Vzz is the tensor's principal value of largest size. A coupling is the size of eQVzz/h, for the isotope's tabulated quadrupole moment Q (Stone, IAEA, INDC(NDS)-0833, 2021, and for Bi arXiv:2503.19488). The gradients are calculated with harder PAW data than usual, which can change the gradients at elements other than Bi by about a tenth.", "Spin–orbit coupling is left out, which can move the gradients at and beside Pt and Bi. In our tests it moved some heavy elements' by next to nothing, and Bi's in Bi₂Se₃ by over half."], "caution": "Some of these results are doubtful; see the notes after them.", "structure": {"cell": {"a": 4.761, "b": 18.682, "c": 4.834}, "sites": [["Ba", "4c", 0, 0.1172, 0.25], ["Pt", "4c", 0, 0.2986, 0.25], ["Bi", "4c", 0, 0.45, 0.25], ["As", "4c", 0, 0.7485, 0.25]], "relaxed_in": "r²SCAN+rVV10", "starting_structure": "a calculated one from the Open Quantum Materials Database"}, "values": {"sites": {"Ba": {"Vzz_1e21_V_per_m2": 2.26, "asymmetry": 0.42, "isotope": "137Ba", "quadrupole_coupling_size_MHz": 12.9, "highest_NQR_line_MHz": 6.63}, "Pt": {"Vzz_1e21_V_per_m2": null}, "Bi": {"Vzz_1e21_V_per_m2": -77.7, "asymmetry": 0.19, "Vzz_axis": "along a", "isotope": "209Bi", "quadrupole_coupling_size_MHz": 793, "highest_NQR_line_MHz": 132}, "As": {"Vzz_1e21_V_per_m2": -8.38, "asymmetry": 0.0, "isotope": "75As", "quadrupole_coupling_size_MHz": 63.0, "highest_NQR_line_MHz": 31.5}}}, "ground_state": {"method": "r²SCAN+rVV10", "program": "dft", "energy_above_hull_meV_per_atom": 21, "magnetic_order": "none"}, "notes_on_the_results": {"notes": ["In 10²¹ V/m², Vzz comes out as +14.1 (asymmetry 0.24) at Pt. That isn't given as a value, since it's what is left of large parts that cancel, on which our codes have disagreed.", "By Löwdin's projections, Bi's p orbital along the axis of Vzz holds 1.36 electrons, and the two across it 1.00 each on average. These counts move charge from anions to cations, so they compare only between sites with like neighbours, and to about 0.03 electron. In our tests such counts followed large changes of a gradient, but not always those of about 10%.", "At Ba and As, a coarser mesh of k-points may change the gradient by up to a quarter, or by 0.04 × 10²¹ V/m² where it is small."]}, "run_times": {"this_property": ["r²SCAN+rVV10 single point with electric field gradients, 2 runs (8 atoms, 800 eV cutoff): 61 s (1,080 k-points) and 82 s (1,944 k-points) on 16 vCPUs (Intel Xeon).", "r²SCAN+rVV10 single point (8 atoms, 450 k-points): 19 s on 16 vCPUs (Intel Xeon).", "Together these used 43 vCPU-minutes."]}}